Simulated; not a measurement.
{"formula": "TiP2S6", "space_group": "Fdd2", "property": "surface energy and band edges", "of": {"face": "(1 1 1)", "terminations": ["P, with S at 0.54 Å beneath it as cut", "S, with S at 0.64 Å, S at 1.16 Å, S at 1.83 Å and TiP at 2.02 Å beneath it as cut"]}, "method": {"name": "r²SCAN on a slab", "program": "dft"}, "notes": ["The cut breaks 1.3 P–P (2.23 Å) and 1.3 P–S (2.04 Å) bonds per nm², for the two new faces together.", "The slab's two sides differ, so its energy and stress are their means, and any pair of numbers is in the order of the terminations.", "The slab is bare and stoichiometric. A learned potential (PET-OMat) chose its cut.", "The remaining notes are on the crystal's structure and ground state.", "The gap in r²SCAN is typically 20 to 30% too narrow, by our tests."], "caution": "Some of these results are doubtful; see the notes after them.", "values": {"mean_surface_energy_J_per_m2": null, "ionisation_energy_eV": null, "electron_affinity_eV": null}, "structure": {"cell": {"a": 7.944, "b": 11.28, "c": 21.172}, "sites": [["Ti", "8a", 0, 0, 0], ["P", "16b", 0.1086, 0.0626, 0.1634], ["S", "16b", 0.0188, 0.2292, 0.1738], ["S", "16b", 0.0308, 0.2723, 0.3293], ["S", "16b", 0.016, 0.2157, 0.9864]], "relaxed_in": "r²SCAN", "starting_structure": "a measured one from the Crystallography Open Database", "slab": {"atoms": 54, "thickness_A": 18.6, "surface_cell": {"a": 6.9, "b": 11.31, "gamma": 101.7}}}, "ground_state": {"method": "r²SCAN", "program": "dft", "energy_above_hull_meV_per_atom": 0, "magnetic_order": "none"}, "notes_on_the_results": {"notes": ["As cut, the slab has an electric field inside, from a polar cut or from charge that passes between its sides, and it wasn't relaxed. Another termination of this face needn't have one. Such a field tilts a slab's levels, and makes its energy depend on its thickness. So its figures are unreliable, and none is given as a value.", "The remaining notes are on the crystal's structure and ground state.", "Its volume ends 9% larger and its cell's a ends 7% longer than in the measured structure from which it began, which is beyond the usual error."], "on_the_method": {"known_error": "None applies, since it gives no value."}}, "run_times": {"this_property": ["The learned potential PET-OMat, first guess at the structure, which DFT may not use (18 atoms): 9 s on 4 vCPUs (AMD EPYC).", "The learned potential PET-OMat, screening and relaxations of candidate slabs, 3 runs (at most 128 atoms): from 2.2 min (1 face) to 9.0 min (14 faces) on 16 vCPUs (AMD EPYC), summing to 13 min.", "r²SCAN single point, 20 runs: from 10 s (36 atoms, 16 k-points) to 4.9 min (108 atoms, 20 k-points, cell with vacuum) on 16 vCPUs, summing to 28 min.", "r²SCAN single point, 3 runs (18 atoms): from 20 s to 29 s (both of those: 24 k-points) on 4 vCPUs (Intel Xeon), summing to 75 s.", "r²SCAN relaxation in a fixed cell, 9 runs (cell with vacuum): from 63 s (54 atoms, 4 k-points, 7 steps) to 8.3 min (108 atoms, 12 k-points, 5 steps) on 16 vCPUs (Intel Xeon), summing to 27 min.", "r²SCAN single point with band energies, 4 runs (cell with vacuum): from 2.4 min (90 atoms, 4 k-points, bands at 14 k-points) to 11 min (108 atoms, 20 k-points, bands at 14 k-points) on 16 vCPUs (Intel Xeon), summing to 19 min.", "r²SCAN single point with band energies, 2 runs (18 atoms, bands at 1 k-point): 15 s (24 k-points) and 15 s (3×3×3 k-mesh) on 4 vCPUs (Intel Xeon).", "HSE06 single point with band energies (18 atoms, 24 k-points, bands at 3 k-points): 56 s on 16 vCPUs (Intel Xeon).", "HSE06 single point, 4 runs (cell with vacuum): from 2.4 min (72 atoms, 2 k-points) to 6.0 min (72 atoms, 4 k-points) on 16 vCPUs (Intel Xeon), summing to 17 min.", "Together these used 28 vCPU-hours.", "These runs were for 5 cuts of its faces together."]}}